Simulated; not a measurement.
{"formula": "Sr2NiAuN", "space_group": "P4/mmm", "property": "electric field gradients and quadrupole couplings", "method": {"name": "r²SCAN", "program": "our DFT code", "known_error": "These runs use's own PAW data, which differ from the ground state's."}, "notes": ["The gradients are for atoms at rest. Vzz is the tensor's principal value of largest size. A coupling is the size of eQVzz/h, for the isotope's tabulated quadrupole moment Q (Stone, IAEA, INDC(NDS)-0833, 2021).", "Spin–orbit coupling is left out, which can move the gradients at and beside Au. In our tests it moved some heavy elements' by next to nothing, and Bi's in Bi₂Se₃ by over half."], "caution": "Some of these results are doubtful; see the notes after them.", "values": {"sites": {"Sr": {"Vzz_1e21_V_per_m2": -12.2, "asymmetry": 0.38, "isotope": "87Sr", "quadrupole_coupling_size_MHz": 89.7, "highest_NQR_line_MHz": 14.8}, "Ni": {"Vzz_1e21_V_per_m2": -1.69, "asymmetry": 0.0, "isotope": "61Ni", "quadrupole_coupling_size_MHz": 6.63, "highest_NQR_line_MHz": 3.32}, "Au": {"Vzz_1e21_V_per_m2": -10.3, "asymmetry": 0.0, "Vzz_axis": "along c (towards a neighbouring Au)", "isotope": "197Au", "quadrupole_coupling_size_MHz": 136, "highest_NQR_line_MHz": 67.8}, "N": {"Vzz_1e21_V_per_m2": -1.82, "asymmetry": 0.0, "isotope": "14N", "quadrupole_coupling_size_MHz": 0.902, "highest_NQR_line_MHz": 0.676}}}, "structure": {"cell": {"a": 5.386, "c": 3.577}, "sites": [["Sr", "2e", 0, 0.5, 0.5], ["Ni", "1a", 0, 0, 0], ["Au", "1c", 0.5, 0.5, 0], ["N", "1b", 0, 0, 0.5]], "relaxed_in": "r²SCAN", "starting_structure": "a calculated one from the Alexandria database"}, "ground_state": {"method": "r²SCAN", "program": "our DFT code", "energy_above_hull_meV_per_atom": 35, "magnetic_order": "none", "kind_of_order_is_decided_in_this_method": false}, "notes_on_the_results": {"notes": ["By Löwdin's projections in our DFT code, Au's d orbitals hold 9.71 electrons, and dxy + dx²−y² − (dxz + dyz)/2 − dz² is 0.00, with z along the axis of Vzz. These counts move charge from anions to cations, so they compare only between sites with like neighbours, and to about 0.03 electron. A positive imbalance makes Vzz more positive, but uneven p orbitals, which aren't counted, often outweigh it.", "The gradient at Au is less sure than the known error says. Those of linear gold(I) were 11 to 38% too small, and those of square-planar gold(III) up to 1.9 mm/s off, most of all where the measured one is near zero.", "The gradient at Ni is less sure than the known error says. In our repeats of gradients over 0.3 × 10²¹ V/m² that passed our other checks, our DFT code's and VASP's sizes differed by over a quarter at 17 of 48 sites of Ni, against 4% of the sites of most other elements.", "At Sr, Ni and N, a coarser mesh of k-points may change the gradient by up to a quarter, or by 0.04 × 10²¹ V/m² where it is small.", "The remaining notes are on the crystal's structure and ground state.", "The magnetic order is undecided, since the lowest states are too close to rank with confidence."]}, "run_times": {"this_property": ["Our DFT code, r²SCAN single point with electric field gradients (5 atoms, 3,872 k-points): 40 s on 4 vCPUs (Intel Xeon).", "Our DFT code, r²SCAN single point with electric field gradients on a coarser k-mesh as a check (5 atoms, 1,764 k-points): 50 s on 4 vCPUs (Intel Xeon).", "Our DFT code, r²SCAN single point (5 atoms, 896 k-points): 16 s on 4 vCPUs (AMD EPYC).", "Together these used 7.1 vCPU-minutes."]}}